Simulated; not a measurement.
{"formula": "Ag2WO4", "space_group": "Pnnm", "property": "a calculation that gave no result", "of": "the optical frequencies, with the atoms that move in each", "method": {"name": "lattice dynamics at Γ, starting from the crystal as relaxed in rVV10", "program": "VASP 6.6.1", "in_general": "The harmonic frequencies at the zone centre of the primitive cell are calculated in the ground state's own method and magnetic order, for a metal or an insulator. They leave out the longitudinal shift, anharmonicity and the rest of the zone, so they can't show that a crystal is stable. Against 15 or more crystals' measurements, r²SCAN's and HSE06's highest frequency was typically 2 or 3% off, more if soft. Our DFT code gives the force constants, or VASP the forces on displaced atoms, from which our own scripts take them. The scripts impose the crystal's symmetry and the acoustic sum rule, and find the modes."}, "notes": ["Its times may leave out other runs that it had begun."], "structure": {"cell": {"a": 6.282, "b": 10.177, "c": 12.199}, "sites": [["Ag", "2a", 0, 0, 0], ["Ag", "2c", 0, 0.5, 0], ["Ag", "4e", 0, 0, 0.2766], ["Ag", "8h", 0.0164, 0.2472, 0.1453], ["W", "4f", 0, 0.5, 0.3551], ["W", "4g", 0.4814, 0.7226, 0], ["O", "4g", 0.3042, 0.3963, 0], ["O", "4g", 0.3383, 0.9169, 0], ["O", "8h", 0.1601, 0.6573, 0.3885], ["O", "8h", 0.1866, 0.424, 0.2616], ["O", "8h", 0.1891, 0.1735, 0.3857]], "relaxed_in": "rVV10", "starting_structure": "a calculated one from the Materials Project"}, "notes_on_the_results": {"notes": ["It was stopped before it finished."]}, "run_times": {"this_calculation": ["VASP, rVV10 forces in one displaced cell for Γ phonons, 68 runs (56 atoms, 45 k-points): 59 min to 1.9 h each on 16 vCPUs, summing to 105 h."]}}